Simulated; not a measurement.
{"formula": "YSc2N3", "space_group": "P-3m1", "property": "point defect", "of": {"defect": "S on N's site", "site": ["N", "1b", 0, 0, 0.5]}, "method": {"name": "r²SCAN supercell at one k-point, searched from several starting structures in PBEsol, corrected for its size, and set against HSE06's band edges", "program": "VASP 6.6.1, with our DFT code for the band edges and the permittivity, and pydefect 0.10.1 for the correction"}, "notes": ["Only the nearest neighbours are listed, so longer bonds may be left out."], "caution": "Some of these results are doubtful; see the notes after them.", "structure": {"cell": {"a": 3.278, "c": 8.029}, "sites": [["Y", "1a", 0, 0, 0], ["Sc", "2d", "1/3", "2/3", 0.3404], ["N", "1b", 0, 0, 0.5], ["N", "2d", "1/3", "2/3", 0.8198]], "relaxed_in": "r²SCAN", "starting_structure": "a calculated one from the Open Quantum Materials Database"}, "values": {"host_band_gap_eV": 0.91, "stable_charges": [1, 0], "transition_levels": [{"charges": "+1/0", "above_valence_band_eV": 0.91, "below_conduction_band_eV": 0.0, "kind": "shallow donor"}], "formation_energy_with_fermi_level_at_valence_band_top_eV": {"+1": 0.06, "0": 0.97}, "formation_energy_with_fermi_level_in_mid_gap_eV": 0.51, "growth_for_these_energies": {"favours_the_defect": "most", "chemical_potentials_from_elements_at_0_K_eV": {"S": -4.54, "N": -3.92}, "in_equilibrium_with": ["the phases into which the crystal would decompose, in its place", "solid YN from the Materials Project", "solid Y₃N₂S from OQMD"]}}, "ground_state": {"method": "r²SCAN", "program": "our DFT code", "energy_above_hull_meV_per_atom": 54, "magnetic_order": "none"}, "notes_on_the_results": {"notes": ["Charges from +1 to −1 were calculated, in a supercell of 54 atoms whose images lie 9.8 Å apart. There, at one mean-value k-point, away from Γ, VASP relaxed ten defect structures with PBEsol, and then, with r²SCAN, the best at each charge that the defect held. A relaxation stops, often at its first step in the second functional, once it is predicted to gain under 4 meV more in the first or 8 meV in the second, and that gain is counted. One that runs out of steps may have up to 50 meV left. The size correction (after Kumagai and Oba) uses a static permittivity of 59. Of two sites it is on the one that is lowest at a charge of +1, by 0.26 eV in PBEsol. Its other charges were started only there, and on another site its levels may differ.", "Aligned by the mean electrostatic potential, HSE06's valence-band top lies 0.42 eV below r²SCAN's, and its conduction-band bottom 0.13 eV above r²SCAN's, whose gap is 0.36 eV with the supercell's settings. Unless it is said below, a deep level stays put while those edges move, so its depth changes by that edge's shift.", "The level (+1/0) is shallow: no deeper state of its electron was found by a search that began in PBEsol, and a hydrogen-like model with a calculated band mass of 0.24 free-electron masses binds it by under 0.01 eV.", "At a charge of +1, it has 6 Sc at 2.45 Å, where N had 6 Sc at 2.29 Å.", "These energies put the crystal 54 meV per atom above its competing phases of other formulas, so it is taken as level with them, which narrows the chemical potentials' range or fixes them.", "At a charge of −1 the extra electrons spread widely from each of the search's usual starting structures that settled in PBEsol, whose conduction band lies too low. So three distorted starting structures were relaxed again at a k-point where that band lies 0.16 eV higher. None gave a settled structure with those electrons localised in the gap. A DX centre isn't ruled out.", "N₂ is taken as no richer than at 1000 K and 1 bar, and all else is at 0 K. No growth is in equilibrium with so unstable a crystal. Its own atoms' chemical potentials are on average 0.05 eV higher than those that are used, and one element's may be many times that, which would shift the formation energies, but not the levels.", "The remaining notes are on the crystal's structure and ground state.", "In r²SCAN, a gap as narrow as this crystal's is often half the real one, or less."], "on_the_method": {"known_error": "Twenty donors' levels were 0.15 eV from measured ones on average, but the seven deeper than 0.1 eV were 0.4 off and the worst 1.4; formation energies were 0.5 eV off for Schottky and Frenkel pairs, nearly all in halides, and a like calculation of neutral oxygen vacancies was 0.8 eV off."}}, "run_times": {"this_property": ["Our DFT code, r²SCAN single point (6 atoms, 144 k-points): 7 s on 4 vCPUs (Intel Xeon Platinum 8488C).", "Our DFT code, HSE06 single point with band energies (6 atoms, 243 k-points, bands at 1 k-point): 19 s on 16 vCPUs (AMD EPYC).", "Our DFT code, r²SCAN single point with band energies (6 atoms, 243 k-points, bands at 4 k-points): 4 s on 4 vCPUs (Intel Xeon 6975P-C).", "Our DFT code, r²SCAN DFPT Γ-point phonons, permittivity and Born charges with their ground state (6 atoms, 400 k-points, 1,176-point k-mesh for the density and further k-points of its own for the field's response): 26 s on 16 vCPUs (AMD EPYC).", "pydefect, finite-size charge corrections, 9 runs: 2 to 3 s each on 4 vCPUs (Intel Xeon), summing to 20 s.", "Its runs, timed or not, include those on the perfect crystal, and any on an element, but not those behind its hull of competing phases."]}}